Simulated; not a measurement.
{"formula": "Pt2NiGe", "space_group": "Fmmm", "property": "Bader charges", "method": {"name": "r²SCAN, with Bader's analysis of the density", "program": "our DFT code", "known_error": "In our tests on over 100 crystals, our DFT code's and VASP's mean charges of an element differed by 0.01 e in the median, and by about 0.3 e at most, in perchlorates, where our DFT code's match a calculation with all the electrons."}, "notes": ["Sites are numbered by element in the order of the structure's list, and are given only where an element's atoms differ by 0.05 e or more.", "A Bader charge is not an oxidation state: in a salt it's usually smaller, and in an alloy it also counts how the atoms share the space.", "Our own script averages the atoms' charges, and gives any maximum of the density on a bond between two like atoms of a non-metal or metalloid to those atoms.", "Electrons between the atoms, as in an electride, count as an atom's unless the density has a maximum there.", "The values leave out spin–orbit coupling."], "structure": {"cell": {"a": 7.365, "b": 7.681, "c": 7.848}, "sites": [["Pt", "8f", 0.25, 0.25, 0.25], ["Pt", "8g", 0.1965, 0, 0], ["Ni", "8h", 0, 0.3024, 0], ["Ge", "8i", 0, 0, 0.2661]], "relaxed_in": "r²SCAN", "starting_structure": "a calculated one from the Materials Project"}, "values": {"mean_charges_e": {"Pt": -0.47, "Ni": 0.24, "Ge": 0.71}, "charges_of_unlike_sites_e": {"Pt1": -0.5, "Pt2": -0.45}, "mean_basin_volumes_Å3": {"Pt": 16.9, "Ni": 10.4, "Ge": 11.4}}, "ground_state": {"method": "r²SCAN", "program": "our DFT code", "energy_above_hull_meV_per_atom": 16, "magnetic_order": "none"}, "run_times": {"this_property": ["Our DFT code, r²SCAN single point with Bader charges (8 atoms, 800 k-points): 27 s on 4 vCPUs (AMD EPYC)."]}}